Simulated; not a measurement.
{"material": "amorphous SiO₂", "defect": "Te in place of Si", "method": "These results are calculated by density functional theory, in the hybrid HSE06 unless a key names another functional. The film is modelled by 6 periodic cells, with no surface, which were chosen from 12 for a low energy, a wide gap and few dangling bonds. First the learned potential PET-MAD-S 1.6 quenched them from the melt at about 80 K/ps, with springs to keep hot anions from pairing. r²SCAN then aged each by keeping whichever of over 100 local disturbances lowered it, and r²SCAN+rVV10 relaxed it to zero stress. Plain r²SCAN then relaxed its atoms once more. Each site is a random Si atom of a cell. The film only relaxes about the defect, and isn't melted or annealed with it, so an impurity that was there during growth may be bonded otherwise. Our plane-wave PAW DFT code relaxed each charge at fixed volume and spin, first in r²SCAN (500 eV) from distorted starts and from the neighbouring charges' structures, and then in HSE06 (450 eV) from the best of those, at the k-point (¼, ¼, ¼), with Γ too for the band edges. Spin–orbit coupling and zero-point motion are left out. Charged cells have Kumagai and Oba's correction, and vertical levels that of Gake et al., both in our own code, with the film's dielectric constants from perturbation theory in r²SCAN, at Γ in one to three of its cells.", "known_error": "In our tests, mostly on vacancies, H and main-group guests in oxides and nitrides, a site's thermodynamic level in HSE06 moved by 0.05 eV in VASP at the same structures (root mean square), by 0.2 in a cell four times as large, and by 0.2 with 60% more starts, which moved a mean of six sites by 0.1. Most hardly moved, and a few by 1 eV or more. Those starts moved HSE06's vertical levels by 0.4 eV, and formation energies in both HSE06 and r²SCAN by 0.2, apart from two sites in Si₃N₄. Where we compared them, HSE06's gaps of such cells lay from about 1.5 eV under measured ones (SiO₂ and AlN) to about 1 over (Nb₂O₅), so whether a level near an edge is in a real film's gap isn't settled.", "check_against_measurements": "In HSE06, eleven vertical levels in amorphous oxides were 0.9 eV from measured absorption, photoemission and detrapping energies (root mean square), which misses our bar of 0.6, though an absorption also has the attraction that these leave out. The error in a change was 1.2 eV, against 2.1 for predicting none. HSE06's thermodynamic levels in two silicate glasses failed against redox potentials in melts: under 80% of pairs were in order, and changes were worse than predicting none. A melt compensates each charge and these cells don't, and the errors follow the defect's charge, by about 1 eV for each unit.", "warnings": ["Some of these results are doubtful; see the notes after them."], "definitions": "A level is the Fermi level at which two relaxed charges are equal in energy, whatever barrier lies between them. A vertical level keeps the atoms of its first charge, and has no attraction between electron and hole. Each method's edges are its own highest filled and lowest empty levels of the same cell with nothing added. They can be tail states, and they and the film's own traps can lie on the miscoordinated atoms that a fast quench leaves. U is the level at which a charge gains an electron less that at which it loses one. It is given only at sites where every carrier is on or beside the defect, and the spin on the Te changes in both steps with no bond between anions made or broken, so its mean needn't be the difference of the mean levels. A carrier counts as spread if under about half of it lies in a sphere of 15 atoms' volume. So small a cell can't hold a shallow, hydrogen-like state. A state with no unpaired electron is spin-restricted. Each method has its own state of each charge, which is the lowest that it found, except that one with a spread carrier has to be 0.7 eV lower to count, and one with a carrier trapped elsewhere 0.5 eV. Charges that weren't tried can be lower, as the film itself can trap further carriers. A bond is any contact within 0.45 Å of the covalent radii's sum that no third atom bridges at over 80°. Formation energies have the Fermi level at the method's own valence edge, and exchange atoms with trigonal Te and Si. They leave out what the glass itself gained, where undoing the defect shows a gain. If the Te held all the change, its formal valence would be the charge plus 4. An atom's spin or share is that in its Voronoi cell.", "charges_tried": ["+2", "+1", "0", "−1"], "site": "5 of 6", "place_angstrom": [1.68, 5.13, 1.58], "bonds_of_the_Si_that_was_there_in_r2scan": "O at 1.60, O at 1.62, O at 1.62, O at 1.64 Å", "the_host_cells_atoms_by_number_of_bonds_in_r2scan": {"O": {"2": 72}, "Si": {"4": 36}}, "structure_before_relaxing_made_from_the_r2scan_host": {"lattice_angstrom": [[11.877, -0.06, -0.297], [-0.068, 11.385, -0.465], [-0.317, -0.476, 11.243]], "positions_angstrom": {"O1": [5.76, 6.25, 10.24], "O2": [6.48, -0.36, 7.38], "O3": [9.84, 4.15, 0.96], "O4": [4.8, 6.81, 7.69], "O5": [5.25, 3.54, -0.12], "O6": [11.4, 9.49, 7.95], "O7": [1.22, 1.02, 10.57], "O8": [0.94, 4.47, 8.99], "O9": [3.06, 2.71, 9.34], "O10": [4.76, 6.53, 3.7], "O11": [6.75, 5.13, 1.15], "O12": [8.39, 1.08, 6.36], "O13": [3.46, 5.29, 9.33], "O14": [11.2, 0.19, 5.59], "O15": [4.84, 10.05, 8.8], "O16": [8.43, 9.53, -0.23], "O17": [0.31, 7.93, 6.27], "O18": [10.52, 5.15, 7.31], "O19": [1.69, 4.62, 3.09], "O20": [1.73, 10.85, 5.32], "O21": [11.64, 9.66, 3.37], "O22": [7.74, 4.56, 10.16], "O23": [7.79, 10.16, 4.8], "O24": [3.38, 1.71, 6.04], "O25": [1.14, 8.69, 1.66], "O26": [3.09, -0.08, 7.99], "O27": [7.16, 10.96, 9.42], "O28": [11.54, 10.78, 1.01], "O29": [11.13, 3.67, 3.34], "O30": [5.88, 9.14, 3.41], "O31": [1.48, 3.14, 5.09], "O32": [8.21, 7.13, 0.59], "O33": [2.55, 6.49, 1.58], "O34": [5.38, 1.32, 9.15], "O35": [4.0, 4.14, 4.92], "O36": [0.9, 0.68, 3.74], "O37": [10.39, 8.42, 1.27], "O38": [9.08, 2.22, 2.79], "O39": [0.43, 2.06, 1.6], "O40": [10.5, 5.2, 9.89], "O41": [5.85, 4.47, 8.34], "O42": [8.43, 3.48, 5.41], "O43": [0.14, 6.98, 8.76], "O44": [8.76, 6.06, 5.4], "O45": [2.18, 11.55, 1.0], "O46": [9.72, 10.61, 9.69], "O47": [0.37, 5.49, 5.24], "O48": [2.37, 10.06, 9.78], "O49": [11.27, 2.87, 10.47], "O50": [2.61, 6.65, 6.09], "O51": [4.87, 4.12, 2.52], "O52": [2.78, 4.05, 7.15], "O53": [8.74, 4.79, 3.16], "O54": [9.83, 7.63, 7.18], "O55": [2.08, 3.88, 0.6], "O56": [8.58, 0.67, 0.89], "O57": [3.46, 8.61, 2.96], "O58": [8.94, 10.24, 7.17], "O59": [8.21, 9.15, 2.38], "O60": [2.93, 8.65, 7.65], "O61": [7.23, 0.16, 3.11], "O62": [4.5, 8.36, 5.51], "O63": [6.49, 4.88, 4.53], "O64": [12.04, 5.45, 0.88], "O65": [10.86, 0.6, 8.24], "O66": [10.53, 2.55, 6.63], "O67": [8.22, 3.13, 7.99], "O68": [8.02, 5.79, 7.86], "O69": [1.38, 7.4, 3.87], "O70": [1.12, 1.52, 7.31], "O71": [4.06, 1.26, -0.15], "O72": [6.72, 2.42, 1.75], "Si73": [2.38, 0.64, 6.76], "Si74": [1.17, 6.89, 5.38], "Si75": [8.08, 4.83, 4.62], "Si76": [5.0, 4.93, 3.92], "Si77": [8.91, 2.57, 6.63], "Si78": [0.38, 11.02, 4.43], "Si79": [2.34, -0.01, 11.17], "Si80": [4.96, 5.73, 8.9], "Si81": [11.41, 1.22, 6.86], "Si82": [0.97, 2.71, 0.21], "Si83": [2.16, 7.78, 2.51], "Si84": [0.64, 4.23, 4.26], "Si85": [2.52, 4.12, 8.73], "Si86": [3.27, 9.99, 8.44], "Si87": [7.87, 1.35, 2.16], "Si88": [11.62, 9.34, 1.76], "Si89": [11.41, 7.98, 7.39], "Si90": [5.91, 3.77, 1.33], "Si91": [10.19, 10.55, 8.15], "Si92": [8.62, 11.03, -0.79], "Si93": [7.47, 4.44, 8.57], "Si94": [5.99, -0.18, 8.91], "Si95": [4.7, 8.15, 3.91], "Si96": [9.28, 6.15, 6.92], "Si97": [3.75, 7.59, 6.74], "Si98": [-0.37, 5.43, 8.9], "Si99": [9.73, 3.69, 2.53], "Si100": [0.83, 0.6, 2.14], "Si101": [4.27, 1.99, 10.14], "Si102": [7.25, 6.03, -0.09], "Si103": [7.87, 10.96, 6.2], "Si104": [8.8, 8.56, 1.0], "Si105": [10.65, 4.21, 11.17], "Si106": [7.23, 10.04, 3.3], "Si107": [2.95, 3.27, 5.77], "Te108": [1.68, 5.13, 1.58]}}, "gap_in_hse06_ev": 7.45, "gap_in_r2scan_ev": 6.3, "levels": [{"charges": "+2/+1", "above_valence_edge_in_hse06_ev": 0.74, "below_conduction_edge_in_hse06_ev": 6.71, "above_valence_edge_in_r2scan_ev": -0.3}, {"charges": "+1/0", "above_valence_edge_in_hse06_ev": 0.89, "below_conduction_edge_in_hse06_ev": 6.56, "above_valence_edge_in_r2scan_ev": 0.17}, {"charges": "0/−1", "above_valence_edge_in_hse06_ev": 6.08, "below_conduction_edge_in_hse06_ev": 1.37, "above_valence_edge_in_r2scan_ev": 5.14}], "vertical_levels": [{"from_charge": "+2", "to_charge": "+1", "above_valence_edge_in_hse06_ev": 5.07, "below_conduction_edge_in_hse06_ev": 2.38}, {"from_charge": "+1", "to_charge": "0", "above_valence_edge_in_hse06_ev": 2.17, "below_conduction_edge_in_hse06_ev": 5.28}, {"from_charge": "0", "to_charge": "+1", "above_valence_edge_in_hse06_ev": -0.1, "below_conduction_edge_in_hse06_ev": 7.55, "notes_on_hse06": ["Here it lies within the valence band."]}, {"from_charge": "0", "to_charge": "−1", "above_valence_edge_in_hse06_ev": 7.59, "below_conduction_edge_in_hse06_ev": -0.14, "notes_on_hse06": ["Here it lies within the conduction band."]}, {"from_charge": "−1", "to_charge": "0", "above_valence_edge_in_hse06_ev": 4.64, "below_conduction_edge_in_hse06_ev": 2.81}], "u_by_charge_in_hse06_ev": {"0": 5.19}, "states_in_hse06": [{"charge": "+2", "unpaired_electrons": 0, "lowest_of_the_charges_tried_at_fermi_levels": "below 0.74 eV", "formation_energy_in_r2scan_ev": 6.21, "correction_included_in_hse06_ev": 1.86, "bonds_of_the_added_Te": "O at 1.85, O at 1.85, O at 1.91 Å", "new_bonds_between_anions": ["O33–O64 at 1.46 Å"], "other_minima": [{"uncorrected_energy_over_this_in_hse06_ev": 1.62, "unpaired_electrons": 2, "carriers": "some trapped elsewhere in the film"}], "unpaired_electrons_tried_in_either_method": [0, 2], "starts": {"HSE06": 2, "r²SCAN": 15}, "largest_force_ev_per_angstrom": 0.05, "relaxed_positions_of_atoms_that_moved_over_0.15_angstrom": {"O1": [5.99, 6.17, 10.18], "O2": [6.41, -0.3, 7.55], "O3": [9.96, 4.35, 1.06], "O4": [4.96, 6.78, 7.67], "O5": [4.87, 3.47, 0.16], "O7": [0.68, 1.02, 10.3], "O8": [1.09, 4.59, 9.11], "O11": [6.93, 4.78, 0.85], "O13": [3.64, 5.25, 9.26], "O15": [4.64, 10.16, 8.91], "O16": [8.63, 9.38, -0.19], "O17": [0.46, 7.96, 6.41], "O18": [10.65, 5.13, 7.58], "O19": [1.09, 5.02, 2.78], "O20": [1.71, 11.04, 5.0], "O22": [8.21, 4.57, 10.14], "O23": [7.63, 10.09, 4.9], "O24": [3.35, 1.82, 5.93], "O26": [3.04, -0.1, 7.75], "O27": [7.04, 10.71, 9.56], "O28": [11.21, 10.5, 0.95], "O29": [11.01, 3.7, 3.48], "O31": [1.66, 3.35, 4.7], "O32": [8.18, 7.04, 0.77], "O33": [2.96, 6.8, 1.69], "O34": [5.38, 1.31, 9.47], "O35": [4.13, 4.27, 4.94], "O36": [0.49, 0.74, 3.49], "O37": [10.4, 8.1, 1.44], "O39": [-0.4, 1.79, 1.25], "O40": [10.78, 5.26, 10.19], "O41": [6.04, 4.4, 8.44], "O42": [8.19, 3.4, 5.38], "O43": [0.19, 7.1, 8.93], "O44": [9.11, 5.85, 5.44], "O45": [1.66, 11.61, 0.72], "O48": [2.04, 10.17, 9.5], "O49": [10.36, 2.68, 10.12], "O51": [5.16, 4.26, 2.64], "O52": [2.66, 4.09, 7.07], "O55": [1.03, 3.77, 0.34], "O57": [3.44, 8.82, 3.17], "O62": [4.68, 8.4, 5.57], "O63": [6.57, 5.27, 4.74], "O64": [13.98, 6.19, 0.34], "O65": [10.72, 0.62, 8.07], "O66": [10.46, 2.53, 6.41], "O70": [1.04, 1.55, 7.13], "O71": [3.57, 1.32, -0.23], "O72": [6.64, 2.24, 1.7], "Si73": [2.33, 0.72, 6.56], "Si76": [5.15, 5.12, 4.02], "Si78": [0.27, 11.08, 4.26], "Si79": [1.86, 0.06, 10.92], "Si80": [5.12, 5.71, 8.86], "Si81": [11.33, 1.2, 6.71], "Si82": [0.08, 2.5, -0.11], "Si83": [2.2, 7.97, 2.65], "Si84": [0.54, 4.39, 4.21], "Si86": [3.15, 10.06, 8.33], "Si88": [11.55, 9.16, 1.8], "Si93": [7.65, 4.41, 8.48], "Si94": [5.92, -0.2, 9.09], "Si96": [9.48, 6.1, 6.97], "Si98": [-0.21, 5.54, 9.11], "Si100": [0.3, 0.49, 1.92], "Si101": [4.11, 1.96, 10.22], "Si103": [7.74, 10.92, 6.28], "Si104": [8.85, 8.47, 1.12], "Si105": [9.82, 4.09, 10.73], "Si107": [2.98, 3.38, 5.66], "Te108": [2.29, 4.53, 1.46]}}, {"charge": "+1", "unpaired_electrons": 1, "carriers": "on or beside the defect", "lowest_of_the_charges_tried_at_fermi_levels": "above 0.74 eV and below 0.89 eV", "formation_energy_in_r2scan_ev": 5.91, "correction_included_in_hse06_ev": 0.6, "bonds_of_the_added_Te": "O at 1.83, O at 1.86, O at 1.91, O at 1.94 Å", "atoms_with_most_spin": [{"atom": "Te108", "spin": 0.34}, {"atom": "O55", "spin": 0.27, "from_the_added_atom_angstrom": 1.9, "bonds": "Si at 1.68, Te at 1.94 Å"}, {"atom": "O33", "spin": 0.19, "from_the_added_atom_angstrom": 1.9, "bonds": "Si at 1.66, Te at 1.91 Å"}], "unpaired_electrons_tried_in_either_method": [1], "starts": {"HSE06": 1, "r²SCAN": 15}, "largest_force_ev_per_angstrom": 0.014, "relaxed_positions_of_atoms_that_moved_over_0.15_angstrom": {"O3": [10.11, 4.27, 0.95], "O5": [5.09, 3.43, -0.01], "O7": [1.03, 0.75, 10.44], "O16": [8.62, 9.5, -0.14], "O19": [1.94, 4.76, 3.14], "O27": [7.09, 10.76, 9.48], "O28": [11.31, 10.52, 1.05], "O29": [11.39, 3.6, 3.18], "O31": [1.7, 3.12, 4.97], "O32": [8.09, 7.14, 0.7], "O33": [2.89, 6.78, 1.63], "O34": [5.33, 1.23, 9.28], "O35": [4.21, 4.1, 4.96], "O36": [0.68, 0.65, 3.64], "O37": [10.36, 8.15, 1.47], "O38": [9.15, 2.29, 2.67], "O39": [-0.08, 1.72, 1.35], "O45": [1.92, 11.44, 0.94], "O48": [2.33, 9.89, 9.78], "O49": [11.37, 2.89, 10.34], "O51": [4.74, 4.26, 2.45], "O53": [9.04, 4.84, 3.19], "O55": [2.01, 3.12, 0.91], "O57": [3.45, 8.75, 3.19], "O62": [4.62, 8.35, 5.62], "O63": [6.62, 4.89, 4.23], "O64": [12.44, 5.43, 0.64], "O71": [3.87, 1.15, -0.15], "O72": [6.66, 2.43, 1.89], "Si79": [2.19, -0.18, 11.13], "Si82": [0.73, 2.37, 0.12], "Si83": [2.2, 7.91, 2.64], "Si84": [0.81, 4.21, 4.22], "Si88": [11.54, 9.16, 1.89], "Si99": [9.92, 3.7, 2.48], "Si100": [0.54, 0.4, 2.06], "Si101": [4.16, 1.87, 10.2], "Si105": [10.86, 4.24, 11.08], "Si107": [3.11, 3.22, 5.77], "Te108": [2.3, 4.98, 1.36]}}, {"charge": "0", "unpaired_electrons": 0, "carriers": "on or beside the defect", "lowest_of_the_charges_tried_at_fermi_levels": "above 0.89 eV and below 6.08 eV", "formation_energy_in_r2scan_ev": 6.08, "bonds_of_the_added_Te": "O at 1.88, O at 1.90, O at 1.96, O at 2.01 Å", "unpaired_electrons_tried_in_either_method": [0, 2], "starts": {"HSE06": 1, "r²SCAN": 19}, "largest_force_ev_per_angstrom": 0.018, "relaxed_positions_of_atoms_that_moved_over_0.15_angstrom": {"O3": [10.1, 4.3, 0.96], "O5": [5.06, 3.36, 0.06], "O7": [0.92, 0.75, 10.39], "O11": [6.77, 4.99, 1.09], "O16": [8.62, 9.45, -0.12], "O19": [1.98, 4.78, 3.04], "O20": [1.69, 10.98, 5.19], "O21": [11.54, 9.61, 3.52], "O25": [1.09, 8.79, 1.8], "O26": [2.94, -0.13, 7.97], "O27": [7.07, 10.7, 9.51], "O28": [11.16, 10.49, 1.1], "O29": [11.41, 3.6, 3.16], "O31": [1.74, 3.12, 4.9], "O32": [8.07, 7.11, 0.72], "O33": [2.78, 6.85, 1.64], "O34": [5.31, 1.2, 9.35], "O35": [4.25, 4.15, 5.03], "O36": [0.59, 0.66, 3.59], "O37": [10.34, 8.1, 1.53], "O38": [9.2, 2.26, 2.67], "O39": [-0.28, 1.63, 1.26], "O45": [1.77, 11.41, 0.88], "O47": [0.51, 5.39, 5.18], "O48": [2.25, 9.91, 9.73], "O49": [11.25, 2.87, 10.31], "O53": [9.01, 4.78, 3.19], "O55": [1.82, 3.08, 0.92], "O57": [3.4, 8.79, 3.25], "O62": [4.64, 8.36, 5.62], "O63": [6.65, 5.03, 4.35], "O64": [12.46, 5.43, 0.58], "O71": [3.78, 1.12, -0.15], "Si79": [2.06, -0.17, 11.1], "Si82": [0.62, 2.35, 0.13], "Si83": [2.18, 7.94, 2.64], "Si84": [0.88, 4.23, 4.11], "Si88": [11.48, 9.15, 1.95], "Si94": [5.93, -0.27, 9.02], "Si99": [9.95, 3.69, 2.47], "Si100": [0.39, 0.39, 2.02], "Si101": [4.12, 1.85, 10.25], "Si104": [8.81, 8.47, 1.14], "Si105": [10.87, 4.24, 11.09], "Si107": [3.11, 3.25, 5.76], "Te108": [2.37, 4.99, 1.22]}}, {"charge": "−1", "unpaired_electrons": 1, "carriers": "on or beside the defect", "lowest_of_the_charges_tried_at_fermi_levels": "above 6.08 eV", "formation_energy_in_r2scan_ev": 11.22, "correction_included_in_hse06_ev": 0.26, "bonds_of_the_added_Te": "O at 2.00, O at 2.02, O at 2.05, O at 2.06 Å", "atoms_with_most_spin": [{"atom": "Te108", "spin": 0.58}, {"atom": "O64", "spin": 0.1, "from_the_added_atom_angstrom": 2.1, "bonds": "Si at 1.59, Te at 2.05 Å"}], "unpaired_electrons_tried_in_either_method": [1], "starts": {"HSE06": 1, "r²SCAN": 17}, "largest_force_ev_per_angstrom": 0.023, "relaxed_positions_of_atoms_that_moved_over_0.15_angstrom": {"O3": [9.97, 4.23, 0.94], "O5": [5.05, 3.34, 0.09], "O7": [0.89, 0.78, 10.36], "O11": [6.73, 5.0, 1.04], "O16": [8.62, 9.41, -0.17], "O19": [1.97, 4.85, 3.05], "O20": [1.67, 10.99, 5.18], "O21": [11.5, 9.64, 3.52], "O25": [1.08, 8.84, 1.81], "O27": [7.07, 10.72, 9.53], "O28": [11.14, 10.51, 1.09], "O29": [11.36, 3.65, 3.18], "O31": [1.68, 3.17, 4.91], "O32": [8.06, 7.11, 0.74], "O33": [2.77, 6.94, 1.56], "O34": [5.32, 1.22, 9.36], "O35": [4.22, 4.2, 5.07], "O36": [0.62, 0.65, 3.56], "O37": [10.34, 8.11, 1.52], "O39": [-0.27, 1.65, 1.25], "O40": [10.61, 5.32, 9.98], "O44": [8.99, 6.02, 5.38], "O45": [1.75, 11.39, 0.83], "O48": [2.21, 9.93, 9.67], "O51": [5.06, 4.06, 2.7], "O53": [8.89, 4.73, 3.17], "O55": [1.89, 3.04, 0.91], "O57": [3.4, 8.81, 3.24], "O62": [4.67, 8.34, 5.57], "O63": [6.63, 5.16, 4.52], "O64": [12.31, 5.36, 0.88], "O71": [3.77, 1.1, -0.2], "Si76": [5.11, 5.02, 3.99], "Si79": [2.03, -0.15, 11.05], "Si82": [0.66, 2.41, 0.14], "Si83": [2.17, 7.95, 2.6], "Si84": [0.87, 4.3, 4.06], "Si88": [11.47, 9.18, 1.94], "Si94": [5.93, -0.25, 9.03], "Si99": [9.91, 3.68, 2.47], "Si100": [0.39, 0.4, 1.99], "Si101": [4.11, 1.86, 10.25], "Si104": [8.81, 8.46, 1.12], "Si105": [10.86, 4.27, 11.2], "Te108": [2.44, 5.02, 1.09]}}], "notes_on_the_results": {"warnings": ["HSE06 often shares a hole between two O in silica, as at five of our six sites of Al there, where spin resonance finds it on one."]}}